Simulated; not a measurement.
{"formula": "BaCaAu2Ge2", "space_group": "P-3m1", "property": "Mössbauer parameters", "of": {"nucleus": "197Au"}, "method": {"name": "r²SCAN", "program": "dft", "known_error": "Those of linear gold(I) were 11 to 38% too small, and those of square-planar gold(III) up to 1.9 mm/s off, most of all where the measured one is near zero."}, "notes": ["Spin–orbit coupling is left out, which can move the gradients at and beside Au. In our tests it moved some heavy elements' by next to nothing, and Bi's in Bi₂Se₃ by over half.", "The line was fitted to shifts from −1.47 to +2.45 mm/s, so one outside that range may be further off."], "caution": "The crystal's structure or ground state is in some doubt; see the notes after the results.", "values": {"sites": {"Au": {"isomer_shift_mm_per_s": null, "quadrupole_splitting_mm_per_s": 2.95, "Vzz_1e21_V_per_m2": 27.8, "asymmetry": 0, "Vzz_axis": "along c"}}}, "structure": {"cell": {"a": 4.596, "c": 7.939}, "sites": [["Ba", "1a", 0, 0, 0], ["Ca", "1b", 0, 0, 0.5], ["Au", "2d", "1/3", "2/3", 0.3071], ["Ge", "2d", "1/3", "2/3", 0.7041]], "relaxed_in": "r²SCAN", "starting_structure": "a calculated one from the Alexandria database"}, "ground_state": {"method": "r²SCAN", "program": "dft", "energy_above_hull_meV_per_atom": 49, "magnetic_order": "none"}, "notes_on_the_results": {"notes": ["The parameters are for atoms at rest. Velocities are for the γ ray of 77.3 keV. The splitting has the sign of eQVzz, for the ground level's tabulated quadrupole moment Q of +547 mb (Stone, IAEA, INDC(NDS)-0833, 2021).", "At Au the isomer shift comes out as +3.93 mm/s.", "By Löwdin's projections in the DFT code, Au's d orbitals hold 9.59 electrons, and dxy + dx²−y² − (dxz + dyz)/2 − dz² is −0.04, with z along the axis of Vzz. These counts move charge from anions to cations, so they compare only between sites with like neighbours, and to about 0.03 electron. A positive imbalance makes Vzz more positive, but uneven p orbitals, which aren't counted, often outweigh it.", "The isomer shift is against a source in Pt, from the density at the nucleus by a straight line that is fitted to the measured shifts of 12 sites. It misses those by nearly a fifth of their range, so the shift isn't given as a value.", "The remaining notes are on the crystal's structure and ground state.", "Started from a learned potential's guess instead, DFT relaxes the crystal into another form, with space group P-3m1 and 24.86 Å³ per atom, which is 7 meV per atom lower, and which the energy above the hull doesn't count."]}, "run_times": {"this_property": ["r²SCAN single point with electric field gradients (6 atoms, 3,564 k-points): 81 s on 4 vCPUs (Intel Xeon).", "r²SCAN single point with electric field gradients on a coarser k-mesh as a check (6 atoms, 1,536 k-points): 32 s on 4 vCPUs (Intel Xeon).", "r²SCAN single point (6 atoms, 847 k-points): 15 s on 4 vCPUs (AMD EPYC).", "Together these used 8.5 vCPU-minutes."]}}